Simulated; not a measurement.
{"formula": "Ti6Co5Rh", "space_group": "Immm", "property": "magnetocrystalline anisotropy and orbital moments", "method": {"name": "r²SCAN with spin–orbit coupling, in the projected form, by second variation, summed by tetrahedra", "program": "dft", "known_error": "On 20 ferromagnetic metals in our tests, given their measured structures and orders, it had the measured easy direction for 16 and the anisotropy constant within a factor of two for 10, but another order can reverse its sign. r²SCAN has no unique form for spins that can tilt. On 60 random magnets with small cells, in the DFT code but with smearing, older PAW data and coarser k-meshes, the spin–orbit part in its multicollinear form, which we trust less, differed from the projected form's by a median of 21%, and had the other sign for 6. In the projected form, second variation came within 10% of self-consistent runs for 56 of the 58 of those that had both."}, "notes": ["The anisotropy is for 0 K, and includes the dipolar energy. We haven't tested the orbital moments against measurements.", "An element's sites are numbered as they come in the structure.", "The remaining notes are on the crystal's structure and ground state.", "r²SCAN puts the magnetic metals Cr, Fe and Co too low in energy beside many of their compounds, so one that has been made can seem unstable, most of all where that element is among its competing phases.", "r²SCAN can give a metal moments that are too large, or that the real one lacks, and can choose the wrong order."], "caution": "Some of these results are doubtful; see the notes after them.", "structure": {"cell": {"a": 4.252, "b": 6.018, "c": 12.769}, "sites": [["Ti", "4g", 0, 0.2435, 0], ["Ti", "8l", 0, 0.2532, 0.3306], ["Co", "2b", 0, 0.5, 0.5], ["Co", "4i", 0, 0, 0.1659], ["Co", "4j", 0.5, 0, 0.3341], ["Rh", "2c", 0.5, 0.5, 0]], "relaxed_in": "r²SCAN", "starting_structure": "a calculated one from the Alexandria database"}, "values": {"anisotropy_constant_MJ_per_m3": 0.0094, "anisotropy_energy_meV_per_magnetic_atom": 0.0019, "easy_axis": "c", "hard_axis": "a", "direction_is_clear_of_the_k_point_error": false, "spin_magnetisation_T": 0.37, "orbital_moments_μB": {"spins along c": {"Ti1": -0.012, "Ti2": -0.011, "Co1": 0.043, "Co2": 0.044, "Co3": 0.043, "Rh": 0.014}, "spins along b": {"Ti1": -0.012, "Ti2": -0.011, "Co1": 0.043, "Co2": 0.044, "Co3": 0.043, "Rh": 0.013}}}, "ground_state": {"method": "r²SCAN", "program": "dft", "energy_above_hull_meV_per_atom": 1, "magnetic_order": "ferromagnetic"}, "notes_on_the_results": {"notes": ["Spin–orbit coupling is added to the collinear state by second variation. In r²SCAN the spin moments within atomic spheres are Ti1 −0.17, Ti2 −0.20, Co1 1.45, Co2 1.47, Co3 1.46, Rh 0.24 μB.", "The easiest direction comes out as c. Spins along b cost 0.0019 meV per magnetic atom more, and along a, the hardest, 0.0035. The barrier between the first two is K = 0.0094 MJ/m³, to within about 0.0096 from the k-points and how they are summed. K is too near its error, so which direction is easier isn't settled.", "In meV per magnetic atom, the energy along b less that along c is made of +0.0012 from spin–orbit coupling in second variation with smearing, +0.0007 from removing the smearing and +0.0000 from the dipolar fields between the atoms (without a sample's shape). Half the change in each element's spin–orbit energy is Ti +0.0009, Co −0.0007, Rh +0.0009. That splits what two elements cause together equally between them, and would add up to the first part if second order were exact. The shares leave out what removing the smearing adds, so they are at best a rough guide to which element causes the anisotropy.", "Orbital moments are means over a site's atoms, projected on orthogonalised (Löwdin) atomic orbitals, in second variation, and positive where parallel to the atom's spin.", "The anisotropy field 2|K|/M would be 0.064 T and the hardness 0.29, but no field, magnetic hardness or energy product is given as a value, since K's sign isn't settled.", "The dipolar part is summed over the spin density of the run without spin–orbit coupling. It leaves out each atom's field on itself, taking an atom to be all the points that lie nearest to it.", "In its projected form, r²SCAN sees the spin density only along the direction that is being tested, so a tilt of the spins away from that direction has no exchange field.", "The finest k-mesh has 1,944 points. The directions' energies are summed on it by tetrahedra, which have no smearing but converge more slowly with the k-mesh. The density, the spin and orbital moments and the elements' shares have a Gaussian smearing of 0.1 eV. The PAW data and the cutoff, of 561 eV, are the defaults of the DFT code."]}, "run_times": {"this_property": ["r²SCAN single point (12 atoms, 243 k-points, spin-polarised): 33 s on 4 vCPUs (Intel Xeon).", "NumPy and SciPy, dipolar sum over the spin density: 6 s on 4 vCPUs (Intel Xeon).", "r²SCAN single point with force-theorem magnetic anisotropy, continued from the converged state (12 atoms, 243 k-points, 1,944-point k-mesh for the non-self-consistent bands, spin-polarised): 6.2 min on 4 vCPUs (Intel Xeon).", "Together these used 27 vCPU-minutes."]}}